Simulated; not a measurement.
{"formula": "TiPt", "space_group": "Cmcm", "property": "optical response and colour of a metal", "method": {"name": "r²SCAN", "program": "dft", "known_error": "In our tests on 21 metals, its reflectance near 633 nm missed the measured one by 4 percentage points in the median, but by 19 to 28 in copper, TiN and AuAl₂, and in an earlier test by 38 in VN."}, "notes": ["The spectrum is that of independent particles, without local fields or spin–orbit coupling. The free electrons' damping isn't calculated, but taken as 0.1 eV. The transitions between bands are smeared by 0.1 eV, and their lifetimes, which would smooth peaks and dips, are left out.", "A reflectance is a flat surface's at normal incidence, and the colour is that of its mirror reflection in daylight. They and ε are means over polarisations. The film is free-standing and has that mean ε, and the sunlight is AM1.5G. The sphere is far smaller than the wavelength, and a value for a range is a mean over photon energy.", "The lowest plasmon is taken as the first energy at which ε₁ rises through zero with an ε₂ under 2, or under 5 if that zero is sharp. The strongest peak of energy loss can lie far higher. Over 8 eV ε₁ often grazes zero, so the plasmon can be many eV wide, and another zero could have counted. Its energy hasn't been tested against measurement."], "structure": {"cell": {"a": 3.038, "b": 9.95, "c": 4.257}, "sites": [["Ti", "4c", 0, 0.1457, 0.25], ["Pt", "4c", 0, 0.4072, 0.25]], "relaxed_in": "r²SCAN", "starting_structure": "a calculated one from the Alexandria database"}, "values": {"unscreened_plasma_energy_of_free_electrons_eV": 3.07, "least_unscreened_plasma_energy_over_polarisations_eV": 1.76, "polarisation_of_plasmon_and_onset": "along a", "lowest_plasmon_eV": 11.16, "interband_onset_eV": null, "reflectance_percent": {"450 nm": 50, "550 nm": 51, "633 nm": 57, "650 nm": 58}, "permittivity_at_633_nm": {"ε1": 0.66, "ε2": 23}, "interband_ε2": {"0.5 eV": 50, "0.75 eV": 50, "1 eV": 39, "1.25 eV": 38, "1.5 eV": 34, "2 eV": 22, "3 eV": 17, "5 eV": 13}, "colour_CIELAB": {"L*": 77, "a*": 3, "b*": 2, "C*": 4}, "sunlight_absorbed_by_an_opaque_piece_percent": 43, "daylight_through_a_10_nm_film_percent": 22, "width_of_hyperbolic_range_eV": 0.0, "absorption_of_a_small_sphere_in_water_um2_per_um3": {"400 to 700 nm": 12, "700 to 1350 nm": 3.5}, "mean_interband_ε2_from_800_to_2500_nm": 42}, "ground_state": {"method": "r²SCAN", "program": "dft", "energy_above_hull_meV_per_atom": 8, "magnetic_order": "none"}, "notes_on_the_results": {"notes": ["The free electrons' plasma energy is 3.07 eV (4.2 along a, 1.8 along b and 2.8 along c). The plasmon is given for light polarised along a, where the crystal conducts best. That polarisation's ε₁ first rises through zero at 0.54 eV, but with an ε₂ of 75 that is too damped to count as a plasmon. The lowest zero that is sharp, or has little loss, is the plasmon at 11.16 eV.", "Up to 8 eV, the mean ε₂ of the transitions between bands has local peaks of 52 at 0.6 eV and 18 at 4.4 eV. For light polarised along a, the ε₂ of the transitions between bands is already over 1 at 0.3 eV, the lowest energy that is looked at, so no onset is given. A clear window, in which it stays under 1 just above the plasmon, is looked for only where the plasmon lies under 5 eV.", "At 633 nm, by axis, ε is −7.2 + 19i along a, 10 + 22i along b and −1.2 + 27i along c. Depending on the polarisation, it reflects 61% along a, 51% along b and 59% along c, a contrast of 11 points by the unrounded values.", "The absorption of a small sphere of it in water has no strong, clear peak between 0.5 and 5 eV, but rises to 41 μm² per μm³ by 5 eV. The sphere's plasmon needs ε₁ near −3.5 and a small ε₂.", "From 2.82 eV to 3.76 eV, ε₁ is negative for one polarisation and positive for another, and that is the widest of several such stretches. But to count as hyperbolic it has to be larger in size than ε₂ in both, and no such range is 0.05 eV wide. Within that stretch it comes nearest at 3.25 eV, where ε is −4.0 + 16i along a, 3.7 + 18i along b and 5.2 + 20i along c.", "The remaining notes are on the crystal's structure and ground state.", "The crystal lies 8 meV per atom above another structure of this formula, one built by analogy in space group P2_1/m."]}, "run_times": {"this_property": ["r²SCAN single point with independent-particle optics (4 atoms, 900 k-points, 450-point k-mesh for the optics, 72 bands, k·p interpolation between the k-points): 51 s on 4 vCPUs (Intel Xeon)."]}}